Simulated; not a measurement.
{"formula": "CaVAs2O7", "space_group": "P2_1/c", "property": "electric field gradients and quadrupole couplings", "method": {"name": "r²SCAN+U (U = 1 eV on V)", "program": "dft", "known_error": "In our tests on 74 crystals, none a known magnet or with a U, 83 quadrupole couplings lay typically 10% from the measured ones, but small ones can be far off, and in four salts with nearly degenerate d orbitals Fe's Mössbauer splittings were mostly 1.6 to 3 times too large."}, "notes": ["The gradients are for atoms at rest. Vzz is the tensor's principal value of largest size. A coupling is the size of eQVzz/h, for the isotope's tabulated quadrupole moment Q (Stone, IAEA, INDC(NDS)-0833, 2021). A site's number counts its element's sites in the structure's order.", "The gradients are those of the magnetic state, whose order, uneven filling of the orbitals or slight distortion can give a site a gradient or an asymmetry that the structure's symmetry forbids. Where it makes a site's atoms differ, the largest is given. An NQR line leaves out the hyperfine field of that order, which would split it.", "The remaining notes are on the crystal's structure and ground state.", "r²SCAN+U can choose the wrong magnetic order, or give one to a crystal that really has none.", "A U can give moments to a compound with one d electron that really has none, as it does the metal SrVO₃, and VO₂, whose ions really pair."], "caution": "The crystal's structure or ground state is in some doubt; see the notes after the results.", "values": {"sites": {"Ca": {"Vzz_1e21_V_per_m2": 3.3, "asymmetry": 0.04, "isotope": "43Ca", "quadrupole_coupling_size_MHz": 3.26, "highest_NQR_line_MHz": 0.698}, "V": {"Vzz_1e21_V_per_m2": 3.59, "asymmetry": 0.76, "isotope": "51V", "quadrupole_coupling_size_MHz": 4.51, "highest_NQR_line_MHz": 0.908}, "As1": {"Vzz_1e21_V_per_m2": 7.88, "asymmetry": 0.29, "Vzz_axis": "at 87° to its shortest bond (to O)", "isotope": "75As", "quadrupole_coupling_size_MHz": 59.3, "highest_NQR_line_MHz": 30.1}, "As2": {"Vzz_1e21_V_per_m2": -28.0, "asymmetry": 0.36, "Vzz_axis": "at 50° to its shortest bond (to O)", "isotope": "75As", "quadrupole_coupling_size_MHz": 210, "highest_NQR_line_MHz": 107}, "O1": {"Vzz_1e21_V_per_m2": 14.0, "asymmetry": 0.26, "isotope": "17O", "quadrupole_coupling_size_MHz": 8.64, "highest_NQR_line_MHz": 2.56}, "O2": {"Vzz_1e21_V_per_m2": 13.9, "asymmetry": 0.08, "isotope": "17O", "quadrupole_coupling_size_MHz": 8.63, "highest_NQR_line_MHz": 2.59}, "O3": {"Vzz_1e21_V_per_m2": 13.6, "asymmetry": 0.31, "isotope": "17O", "quadrupole_coupling_size_MHz": 8.39, "highest_NQR_line_MHz": 2.47}, "O4": {"Vzz_1e21_V_per_m2": 13.1, "asymmetry": 0.58, "isotope": "17O", "quadrupole_coupling_size_MHz": 8.09, "highest_NQR_line_MHz": 2.3}, "O5": {"Vzz_1e21_V_per_m2": -0.62, "asymmetry": 0.57, "isotope": "17O", "quadrupole_coupling_size_MHz": 0.384, "highest_NQR_line_MHz": 0.109}, "O6": {"Vzz_1e21_V_per_m2": 9.98, "asymmetry": 0.44, "isotope": "17O", "quadrupole_coupling_size_MHz": 6.18, "highest_NQR_line_MHz": 1.79}, "O7": {"Vzz_1e21_V_per_m2": 8.72, "asymmetry": 0.5, "isotope": "17O", "quadrupole_coupling_size_MHz": 5.4, "highest_NQR_line_MHz": 1.55}}}, "structure": {"cell": {"a": 8.083, "b": 8.401, "c": 10.384, "beta": 119.64}, "sites": [["Ca", "4e", 0.2408, 0.0678, 0.1039], ["V", "4e", 0.2966, 0.0608, 0.7114], ["As", "4e", 0.0348, 0.7491, 0.7414], ["As", "4e", 0.4335, 0.6959, 0.0352], ["O", "4e", 0.0455, 0.6099, 0.6307], ["O", "4e", 0.1088, 0.5714, 0.2178], ["O", "4e", 0.1829, 0.2559, 0.7731], ["O", "4e", 0.172, 0.7123, 0.9299], ["O", "4e", 0.2576, 0.1616, 0.5657], ["O", "4e", 0.4497, 0.6089, 0.1944], ["O", "4e", 0.4727, 0.6066, 0.6083]], "relaxed_in": "r²SCAN+U (U = 1 eV on V)", "starting_structure": "a calculated one from the Materials Project"}, "ground_state": {"method": "r²SCAN+U", "program": "dft", "energy_above_hull_meV_per_atom": 59, "magnetic_order": "antiferromagnetic", "kind_of_order_is_decided_in_this_method": false}, "notes_on_the_results": {"notes": ["By Löwdin's projections, As1's p orbital along the axis of Vzz holds 0.65 electrons, and the two across it 0.66 each on average; As2's p orbital along the axis of Vzz holds 0.96 electrons, and the two across it 0.57 each on average. These counts move charge from anions to cations, so they compare only between sites with like neighbours, and to about 0.03 electron. In our tests such counts followed large changes of a gradient, but not always those of about 10%.", "The remaining notes are on the crystal's structure and ground state.", "The magnetic order is undecided, since the lowest states are too close to rank with confidence.", "The gap depends on the order: in r²SCAN+U and on the same k-points, another state, with a net moment of 1.0 μB per formula unit, has a gap that is 0.06 eV narrower.", "The electrons with a U may settle in several states, and this is the lowest that a search found in this cell."]}, "run_times": {"this_property": ["r²SCAN+U single point with electric field gradients (44 atoms, 60 k-points, spin-polarised): 3.5 min on 16 vCPUs (Intel Xeon).", "r²SCAN+U single point (44 atoms, 60 k-points, spin-polarised): 6.5 min on 16 vCPUs (Intel Xeon).", "Together these used 2.7 vCPU-hours."]}}